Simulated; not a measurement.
{"formula": "La4SbPTe2", "space_group": "P2/m", "property": "plasma frequency and Fermi velocity", "method": {"name": "r²SCAN+rVV10", "program": "The DFT code and BoltzTraP2 26.3.1", "known_error": "In our tests on 28 metals, its plasma frequencies missed the measured ones by 13% in the median and were mostly too high, most of all in the magnets Fe and FeSn, at 1.7 and 2.6 times the measured."}, "notes": ["BoltzTraP2 interpolated the bands from 1640 irreducible k-points. The sums over the Fermi surface are at 300 K, without spin–orbit coupling. The plasma frequency is Drude's, unscreened. All electrons are taken to have one mean free path λ, which isn't calculated. Correlations that make electrons heavier are left out."], "values": {"plasma_frequency_eV": 3.21, "rms_fermi_velocity_1e5_m_per_s": 5.33, "resistivity_times_mean_free_path_1e-16_ohm_m2": 26.7, "lowest_plasma_frequency_eV": 3.02, "highest_plasma_frequency_eV": 3.31, "resistivity_times_mean_free_path_along_best_axis_1e-16_ohm_m2": 25.4, "resistivity_times_mean_free_path_along_worst_axis_1e-16_ohm_m2": 29.2}, "structure": {"cell": {"a": 7.797, "b": 4.474, "c": 7.88, "beta": 109.15}, "sites": [["La", "2m", 0.2712, 0, 0.7759], ["La", "2n", 0.258, 0.5, 0.2324], ["Sb", "1a", 0, 0, 0], ["P", "1e", 0.5, 0.5, 0], ["Te", "1f", 0, 0.5, 0.5], ["Te", "1g", 0.5, 0, 0.5]], "relaxed_in": "r²SCAN+rVV10", "starting_structure": "a calculated one from the Alexandria database"}, "ground_state": {"method": "r²SCAN+rVV10", "program": "dft", "energy_above_hull_meV_per_atom": 22, "magnetic_order": "none"}, "notes_on_the_results": {"notes": ["The plasma frequency is 3.31 eV along b, 3.29 at 3° from a and 3.02 at 3° from the normal to the ab plane, with a root mean square of 3.21. On their own k-mesh, these sums have 0.45 states per eV and atom at the Fermi level.", "The resistivity times λ is 25.4 × 10⁻¹⁶ Ω m² at 3° from a, 25.8 along b and 29.2 at 3° from the normal to the ab plane, with a harmonic mean of 26.7."]}, "run_times": {"this_property": ["r²SCAN+rVV10 single point with band energies, 7 runs (8 atoms, 168 k-points): from 14 s (bands at 88 k-points) to 99 s (bands at 1,640 k-points) on 16 vCPUs, summing to 4.0 min.", "BoltzTraP2, band interpolation and Boltzmann transport, 4 runs (8 atoms, 4 bands): from 3 s (241 irreducible k-points) to 10 s (1,640 irreducible k-points) on 4 vCPUs (Intel Xeon), summing to 20 s.", "Together these used 65 vCPU-minutes."]}}